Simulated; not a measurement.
{"formula": "ZrO2", "space_group": "I4_1/amd", "property": "orbital make-up of the electronic states", "method": {"name": "r²SCAN, with Löwdin's projections of the states", "program": "our DFT code", "known_error": "In our tests on 61 crystals, our DFT code and VASP agreed within 0.05 eV on a centre and 1 point on a share nine times in ten, but another choice of orbitals often changes a share by 10 to 60% of itself, and typically moves a centre by 0.1 eV, or by 0.3 for an early metal's d and 0.7 for a metal's p."}, "notes": ["Our DFT code projects the states on free atoms' orbitals, made orthogonal by Löwdin's method, and our own script averages over energy, so counts and shares are approximate.", "A shell's centre is the mean energy of the middle 80% of its filled states, over all its element's atoms, and its marks are the means around their 10% and 90% points. Its count includes its share of the bonds, so a formally empty shell has one too.", "What a shell has below the lowest energy that is counted, as in the 2s bands of N, O and F, is left out, so its count can be short.", "Energies are from the valence-band top, and states are counted down to −12 eV. A shell may have gaps between its marks, so its centre is a mean and needn't be a level. Weight in a distant band can pull a mark far out, and the centre too.", "The shares of the highest filled and the lowest empty state are means over any states that are degenerate with them. Those within 0.3 eV can differ, since a flatter band nearby can outweigh that state.", "The rest of the states lies in shells that aren't named, such as most elements' outer s, or in no orbital, as between the atoms. Most metals' empty p shells aren't projected on, so their neighbours' counts and shares take in part of that weight.", "The remaining notes are on the crystal's structure and ground state.", "The gap in r²SCAN is typically 20 to 30% too narrow, by our tests."], "values": {"filled_shells": {"Zr 4d": {"electrons_per_atom": 1.7, "centre_eV": -2.68, "lower_mark_eV": -3.7, "upper_mark_eV": -1.1}, "O 2p": {"electrons_per_atom": 4.9, "centre_eV": -1.68, "lower_mark_eV": -3.4, "upper_mark_eV": -0.3}}, "shares_within_0.3_eV_of_the_valence_band_top_percent": {"O 2p": 95, "Zr 4d": 3, "the rest": 2}, "shares_within_0.3_eV_of_the_conduction_band_bottom_percent": {"Zr 4d": 97, "O 2p": 3}, "shares_of_the_highest_filled_state_percent": {"O 2p": 96, "Zr 4d": 2, "the rest": 2}, "shares_of_the_lowest_empty_state_percent": {"Zr 4d": 100}}, "structure": {"origin_choice": 2, "cell": {"a": 4.014, "c": 10.695}, "sites": [["Zr", "4a", 0, 0.75, 0.125], ["O", "8e", 0, 0.25, 0.0764]], "relaxed_in": "r²SCAN", "starting_structure": "a calculated one from the Alexandria database"}, "ground_state": {"method": "r²SCAN", "program": "our DFT code", "energy_above_hull_meV_per_atom": 48, "magnetic_order": "none"}, "notes_on_the_results": {"notes": ["The remaining notes are on the crystal's structure and ground state.", "The crystal lies 48 meV per atom above another structure of this formula, a measured one (COD 2300296) in space group P2_1/c."]}, "run_times": {"this_property": ["Our DFT code, r²SCAN single point with density of states (6 atoms, 7×7×7 k-mesh, 15×15×15 k-mesh for the density of states): 14 s on 4 vCPUs (Intel Xeon)."]}}